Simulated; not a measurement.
{"formula": "Sr2La2MgMnO8", "space_group": "P4/mmm", "property": "orbital make-up of the electronic states", "method": {"name": "r²SCAN+U (U = 1.7 eV on Mn), with Löwdin's projections of the states", "program": "our DFT code", "known_error": "In our tests on eleven compounds of Cr to Ni, VASP's U, which acts on other orbitals than our DFT code's, gave the d states 1 to 9 points more of the valence edge, in one made the lowest empty state another band's, and moved the d states' centre up by up to 0.4 eV and the anion's p down by up to 0.6 in the five where those were compared, while another choice of orbitals often changes a share by 10 to 60% of itself."}, "notes": ["Our DFT code projects the states on free atoms' orbitals, made orthogonal by Löwdin's method, and our own script averages over energy, so counts and shares are approximate.", "A shell's centre is the mean energy of the middle 80% of its filled states, over all its element's atoms, and its marks are the means around their 10% and 90% points. Its count includes its share of the bonds, so a formally empty shell has one too.", "What a shell has below the lowest energy that is counted, as in the 2s bands of N, O and F, is left out, so its count can be short.", "Energies are from the valence-band top, and states are counted down to −12 eV. A shell may have gaps between its marks, so its centre is a mean and needn't be a level. Weight in a distant band can pull a mark far out, and the centre too.", "The U lowers the filled states of the shell that it acts on and raises the empty ones, so these figures depend on its size.", "The shares of the highest filled and the lowest empty state are means over any states that are degenerate with them. Those within 0.3 eV can differ, since a flatter band nearby can outweigh that state.", "The rest of the states lies in shells that aren't named, such as most elements' outer s, or in no orbital, as between the atoms. Most metals' empty p shells aren't projected on, so their neighbours' counts and shares take in part of that weight.", "The empty d shell of Sr is projected on for the shares, and not for the counts.", "The d shells of Sr and La are wide enough to take in part of the neighbours' states, so their weight in the filled states can be too high.", "The f shell of La is empty in the free atom, so its count is mixed in from other states, and its weight in the filled states depends much on the projection.", "The remaining notes are on the crystal's structure and ground state.", "In our tests on oxides, the gap in r²SCAN with a U missed measured ones by 0.5 eV on average, and was about as often too wide as too narrow.", "r²SCAN+U can choose the wrong magnetic order, or give one to a crystal that really has none."], "values": {"filled_shells": {"La 5d": {"electrons_per_atom": 1.2, "centre_eV": -2.15, "lower_mark_eV": -3.5, "upper_mark_eV": -1.2}, "La 4f": {"electrons_per_atom": 0.2, "centre_eV": -1.37, "lower_mark_eV": -3.0, "upper_mark_eV": -0.4}, "Mn 3d": {"electrons_per_atom": 4.8, "centre_eV": -4.47, "lower_mark_eV": -5.7, "upper_mark_eV": -1.7}, "O 2p": {"electrons_per_atom": 5.1, "centre_eV": -1.89, "lower_mark_eV": -4.2, "upper_mark_eV": -0.6}}, "shares_within_0.3_eV_of_the_valence_band_top_percent": {"O 2p": 93, "La 4f": 1, "Sr 4d": 1, "La 5d": 1, "the rest": 3}, "shares_within_0.3_eV_of_the_conduction_band_bottom_percent": {"Mn 3d": 79, "O 2p": 12, "Sr 4d": 1, "the rest": 8}, "shares_of_the_highest_filled_state_percent": {"O 2p": 96, "La 5d": 1, "La 4f": 1, "the rest": 2}, "shares_of_the_lowest_empty_state_percent": {"Mn 3d": 85, "O 2p": 5, "Sr 4d": 1, "the rest": 9}}, "structure": {"cell": {"a": 3.819, "c": 12.6}, "sites": [["Sr", "2g", 0, 0, 0.3604], ["La", "2h", 0.5, 0.5, 0.139], ["Mg", "1a", 0, 0, 0], ["Mn", "1d", 0.5, 0.5, 0.5], ["O", "2e", 0, 0.5, 0.5], ["O", "2f", 0, 0.5, 0], ["O", "2g", 0, 0, 0.1718], ["O", "2h", 0.5, 0.5, 0.3439]], "relaxed_in": "r²SCAN+U (U = 1.7 eV on Mn)", "starting_structure": "a calculated one from the Alexandria database"}, "ground_state": {"method": "r²SCAN+U", "program": "our DFT code", "energy_above_hull_meV_per_atom": 78, "magnetic_order": "antiferromagnetic"}, "notes_on_the_results": {"notes": ["The remaining notes are on the crystal's structure and ground state.", "The crystal lies 78 meV per atom above another structure of this formula, one from the Materials Project in space group Pmm2."]}, "run_times": {"this_property": ["Our DFT code, r²SCAN+U single point with density of states, 2 runs (28 atoms, 6×6×6 k-mesh, 11×11×11 k-mesh for the density of states, spin-polarised): 2.1 to 2.3 min each on 16 vCPUs (Intel Xeon).", "Of these, the runs added for the analysis of the shells (methods run: r²SCAN+U) used 34 vCPU-minutes.", "Of these, the runs added for the analysis of the band edges (methods run: r²SCAN+U) used 36 vCPU-minutes.", "A calculation may also rest on runs that weren't added for it."]}}